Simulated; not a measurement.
{"formula": "Sc3InN", "space_group": "Pm-3m", "property": "electric field gradients and quadrupole couplings", "method": {"name": "r²SCAN", "program": "dft", "known_error": "In our tests on 74 crystals, 83 quadrupole couplings of various elements lay typically 10% from the measured ones, and within 25% four times in five, though small ones can be far off."}, "notes": ["The gradients are for atoms at rest. Vzz is the tensor's principal value of largest size. A coupling is the size of eQVzz/h, for the isotope's tabulated quadrupole moment Q (Stone, IAEA, INDC(NDS)-0833, 2021).", "Spin–orbit coupling is left out, which can move the gradients at and beside In. In our tests it moved some heavy elements' by next to nothing, and Bi's in Bi₂Se₃ by over half."], "values": {"sites": {"Sc": {"Vzz_1e21_V_per_m2": -7.17, "asymmetry": 0.0, "Vzz_axis": "along ⟨100⟩ (towards a neighbouring N)", "isotope": "45Sc", "quadrupole_coupling_size_MHz": 38.1, "highest_NQR_line_MHz": 8.17}, "In": {"Vzz_1e21_V_per_m2": 0.0}, "N": {"Vzz_1e21_V_per_m2": 0.0}}}, "structure": {"cell": {"a": 4.455}, "sites": [["Sc", "3c", 0, 0.5, 0.5], ["In", "1a", 0, 0, 0], ["N", "1b", 0.5, 0.5, 0.5]], "relaxed_in": "r²SCAN", "starting_structure": "a measured one from the Crystallography Open Database"}, "ground_state": {"method": "r²SCAN", "program": "dft", "energy_above_hull_meV_per_atom": 0, "magnetic_order": "none"}, "run_times": {"this_property": ["r²SCAN single point with electric field gradients, 2 runs (5 atoms): 9 s (2,000 k-points) and 12 s (4,394 k-points) on 4 vCPUs (AMD EPYC)."]}}